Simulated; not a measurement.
{"formula": "Sr2DySbO6", "space_group": "P2_1/c", "property": "Mössbauer parameters", "of": {"nucleus": "121Sb"}, "method": {"name": "r²SCAN", "program": "our DFT code", "known_error": "In our tests its isomer shifts missed 16 measured ones by 0.5 mm/s on average, and its quadrupole couplings missed 83 measured ones of various elements, three of them Sb's, by 10% in the median."}, "notes": ["The parameters are for atoms at rest. Velocities are for the γ ray of 37.13 keV. The coupling is eQVzz, for the ground level's tabulated quadrupole moment Q of −543 mb (Stone, IAEA, INDC(NDS)-0833, 2021).", "The isomer shift is against InSb, from the density at the nucleus by a straight line that is fitted to the measured shifts of 16 sites. In our tests that line put InSb itself at +0.47 mm/s, and not at zero. How well it ranks similar crystals hasn't been tested. Any hyperfine field from the 4f moments of Dy is left out.", "Spin–orbit coupling is left out, which can move the gradients at and beside Sb. In our tests it moved some heavy elements' by next to nothing, and Bi's in Bi₂Se₃ by over half.", "Where the asymmetry is near 1, the signs and Vzz's axis say little.", "The remaining notes are on the crystal's structure and ground state.", "Dy is calculated as trivalent, with its 4f electrons held in the core, so their moment and levels are left out. Its PAW file is pslibrary's, regenerated with an added f projector that was set by agreement with VASP.", "The gap in r²SCAN is usually too narrow, but the 4f levels that are left out, above all Pr's and Tb's, can really lie inside a wide gap, and make the real one narrower still.", "The ground state's values with spin–orbit coupling are our DFT code's without it, plus the changes that VASP finds in r²SCAN, since our DFT code can't add it with our PAW files that hold 4f electrons in the core."], "caution": "The crystal's structure or ground state is in some doubt; see the notes after the results.", "structure": {"cell": {"a": 5.815, "b": 5.865, "c": 10.07, "beta": 125.04}, "sites": [["Sr", "4e", 0.2583, 0.0329, 0.7505], ["Dy", "2a", 0, 0, 0], ["Sb", "2d", 0.5, 0, 0.5], ["O", "4e", 0.1894, 0.02, 0.2651], ["O", "4e", 0.2683, 0.7007, 0.039], ["O", "4e", 0.3437, 0.2279, 0.0413]], "relaxed_in": "r²SCAN", "starting_structure": "a calculated one from the Materials Project"}, "values": {"sites": {"Sb": {"isomer_shift_mm_per_s": 8.38, "quadrupole_coupling_mm_per_s": -0.36, "Vzz_1e21_V_per_m2": 0.82, "asymmetry": 0.9, "Vzz_axis": "at 48° to its shortest bond (to O)"}}}, "ground_state": {"method": "r²SCAN", "program": "our DFT code", "energy_above_hull_meV_per_atom": 0, "magnetic_order_without_4f_moments": "none"}, "notes_on_the_results": {"notes": ["By Löwdin's projections, Sb's valence shell holds 0.94 s and 1.79 p electrons, of which the p orbital along the axis of Vzz holds 0.59 electrons, and the two across it 0.60 each on average. These counts move charge from anions to cations, so they compare only between sites with like neighbours, and to about 0.03 electron. In our tests an imbalance of under 0.2 electron followed the gradient poorly. In a few test crystals an s electron was worth about −19 mm/s of shift, and a p electron +1.", "The remaining notes are on the crystal's structure and ground state.", "Learned potentials relaxed some other structures of this formula and put them higher, and DFT didn't calculate them, so one may still be lower."]}, "run_times": {"this_property": ["Our DFT code, r²SCAN single point with electric field gradients (20 atoms, 150 k-points): 10 s on 16 vCPUs (AMD EPYC).", "Our DFT code, r²SCAN single point (20 atoms, 150 k-points): 12 s on 16 vCPUs (AMD EPYC).", "Together these used 5.9 vCPU-minutes."]}}